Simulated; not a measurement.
{"formula": "Cs2KNaS2", "space_group": "Ibam", "property": "refractive index and optical absorption", "method": {"name": "r²SCAN+rVV10 by independent particles, moved to HSE06's gap, without excitons, local fields, phonons or spin–orbit coupling", "program": "dft", "known_error": "In our tests on 54 crystals with direct gaps over 1.2 eV, it missed the refractive index measured below the gap by 3% on average, while Abbe numbers were about a quarter too high, and absorption near the edge was often only half the measured."}, "notes": ["The onsets share the error of HSE06's gap. In our tests on 150 semiconductors to which it gave 1 to 4 eV, HSE06 missed the measured gap by 0.3 eV on average, and was up to about 1 eV too narrow in ionic ones.", "The remaining notes are on the crystal's structure and ground state.", "The gap in r²SCAN+rVV10 is typically 20 to 30% too narrow, by our tests."], "structure": {"cell": {"a": 7.077, "b": 15.811, "c": 6.926}, "sites": [["Cs", "8j", 0.2444, 0.3221, 0], ["K", "4a", 0, 0, 0.25], ["Na", "4b", 0.5, 0, 0.25], ["S", "8j", 0.224, 0.6036, 0]], "relaxed_in": "r²SCAN+rVV10", "starting_structure": "a calculated one from the Alexandria database"}, "values": {"refractive_index_at_long_wavelengths": 1.9, "electronic_permittivity": 3.62, "refractive_index_at_589_nm": 1.98, "refractive_index_at_589_nm_by_polarisation": {"along a": 1.97, "along b": 1.99, "along c": 1.96}, "birefringence_at_long_wavelengths": 0.028, "birefringence_at_589_nm": 0.03, "abbe_number": 16, "onset_of_direct_absorption_at_1_per_μm_eV": 3.66, "onset_above_band_gap_eV": 0.14, "onset_of_direct_absorption_at_10_per_μm_eV": 4.3, "direct_absorption_at_589_nm_per_μm": 0, "efficiency_of_an_ideal_solar_cell_0.5_μm_thick_by_direct_absorption_percent": 0.7}, "ground_state": {"method": "r²SCAN+rVV10", "program": "dft", "energy_above_hull_meV_per_atom": 21, "magnetic_order": "none"}, "notes_on_the_results": {"notes": ["Every transition is moved up by 0.51 eV, which makes the least direct gap 3.55 eV, as in HSE06. The band gap in HSE06 is 3.52 eV, and without phonons nothing is absorbed between the two.", "The transition across r²SCAN+rVV10's least direct gap, at Γ, is forbidden or nearly so: its Kane energy 2|p|²/m is under 0.01 eV. The first transition at that point whose mean Kane energy is 1 eV or more lies 0.14 eV higher.", "Some polarisation reaches 1 per μm at 3.61 eV, and at 3.83 eV all of them do, a spread of 0.22 eV. By axis, it is first reached at 3.66 eV along a, 3.83 eV along b and 3.61 eV along c.", "Up to 11 eV, the mean ε₂, smoothed by 0.1 eV, has peaks of 6.1 at 5.9 eV and 1.8 at 9.7 eV."]}, "run_times": {"this_property": ["HSE06 single point with band energies (12 atoms, 16 k-points, bands at 4 k-points): 15 s on 16 vCPUs (Intel Xeon).", "r²SCAN+rVV10 single point with independent-particle optics (12 atoms, 48 k-points, 116 bands, k·p interpolation between the k-points): 43 s on 4 vCPUs (AMD EPYC).", "r²SCAN+rVV10 single point with independent-particle optics (12 atoms, 48 k-points, 1 k-point for the optics, 28 empty bands): 46 s on 4 vCPUs (Intel Xeon).", "Together these used 9.9 vCPU-minutes."]}}